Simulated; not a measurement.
{"formula": "Mg5Pd6Pt", "space_group": "Immm", "property": "optical response and colour of a metal", "method": {"name": "r²SCAN", "program": "dft", "known_error": "In our tests on 21 metals, its reflectance near 633 nm missed the measured one by 4 percentage points in the median, but by 19 to 28 in copper, TiN and AuAl₂, and in an earlier test by 38 in VN."}, "notes": ["The spectrum is that of independent particles, without local fields or spin–orbit coupling. The free electrons' damping isn't calculated, but taken as 0.1 eV. The transitions between bands are smeared by 0.1 eV, and their lifetimes, which would smooth peaks and dips, are left out.", "A reflectance is a flat surface's at normal incidence, and the colour is that of its mirror reflection in daylight. They and ε are means over polarisations. The film is free-standing and has that mean ε, and the sunlight is AM1.5G. The sphere is far smaller than the wavelength, and a value for a range is a mean over photon energy.", "The lowest plasmon is taken as the first energy at which ε₁ rises through zero with an ε₂ under 2, or under 5 if that zero is sharp."], "values": {"unscreened_plasma_energy_of_free_electrons_eV": 4.97, "least_unscreened_plasma_energy_over_polarisations_eV": 4.34, "polarisation_of_plasmon_and_onset": "along b", "lowest_plasmon_eV": null, "interband_onset_eV": null, "reflectance_percent": {"450 nm": 57, "550 nm": 61, "633 nm": 64, "650 nm": 64}, "permittivity_at_633_nm": {"ε1": -9.0, "ε2": 17}, "interband_ε2": {"0.5 eV": 61, "0.75 eV": 40, "1 eV": 36, "1.25 eV": 30, "1.5 eV": 21, "2 eV": 16, "3 eV": 8.7, "5 eV": 4.9}, "plasmonic_quality_−ε1/ε2_at_633_nm": 0.52, "colour_CIELAB": {"L*": 82, "a*": 1, "b*": 4, "C*": 4}, "sunlight_absorbed_by_an_opaque_piece_percent": 34, "daylight_through_a_10_nm_film_percent": 28, "width_of_hyperbolic_range_eV": 0.0, "absorption_of_a_small_sphere_in_water_um2_per_um3": {"400 to 700 nm": 21, "700 to 1350 nm": 4.8}, "mean_interband_ε2_from_800_to_2500_nm": 35}, "structure": {"cell": {"a": 4.21, "b": 7.059, "c": 12.496}, "sites": [["Mg", "2a", 0, 0, 0], ["Mg", "4i", 0, 0, 0.3518], ["Mg", "4j", 0.5, 0, 0.1738], ["Pd", "4h", 0, 0.2728, 0.5], ["Pd", "8l", 0, 0.2386, 0.1683], ["Pt", "2d", 0.5, 0, 0.5]], "relaxed_in": "r²SCAN", "starting_structure": "a calculated one from the Alexandria database"}, "ground_state": {"method": "r²SCAN", "program": "dft", "energy_above_hull_meV_per_atom": 27, "magnetic_order": "none"}, "notes_on_the_results": {"notes": ["The free electrons' plasma energy is 4.97 eV (5.0 along a, 5.5 along b and 4.3 along c). The plasmon is given for light polarised along b, where the crystal conducts best. That polarisation's ε₁ first rises through zero at 7.46 eV, but with an ε₂ of 2.3 that is too damped to count as a plasmon. With such a loss a zero counts only if its width is under a fifth of its energy, and this one's width is 5.92 eV. That polarisation has no plasmon up to 24 eV.", "For light polarised along b, the ε₂ of the transitions between bands is already over 1 at 0.3 eV, the lowest energy that is looked at, so no onset is given.", "The absorption of a small sphere of it in water has no strong, clear peak between 0.5 and 5 eV, but rises to 88 μm² per μm³ by 5 eV. The sphere's plasmon needs ε₁ near −3.5 and a small ε₂.", "From 7.18 eV to 7.45 eV, ε₁ is negative for one polarisation and positive for another. But to count as hyperbolic it has to be larger in size than ε₂ in both, and no such range is 0.05 eV wide. Within that stretch it comes nearest at 7.30 eV, where ε is 0.05 + 2.4i along a, −0.15 + 2.4i along b and 0.16 + 2.4i along c."]}, "run_times": {"this_property": ["r²SCAN single point with independent-particle optics (12 atoms, 324 k-points, 162-point k-mesh for the optics, 182 bands, k·p interpolation between the k-points): 2.7 min on 4 vCPUs (AMD EPYC)."]}}